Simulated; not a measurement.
{"formula": "Sc8AuGa2", "space_group": "C2/m", "property": "pair of antisites", "of": {"defect": "two of Au, Ga and Sc on each other's sites", "charge": 0}, "method": {"name": "r²SCAN supercell, relaxed in a fixed cell", "program": "dft", "known_error": "It wasn't checked against measurement; in our tests larger cells changed it by up to 0.52 eV, and may change it by more where the two atoms aren't neighbours or leave their sites."}, "notes": ["The values leave out spin–orbit coupling."], "caution": "The crystal's structure or ground state is in some doubt; see the notes after the results.", "values": {"energy_to_exchange_two_nearby_atoms_eV": null}, "structure": {"cell": {"a": 17.231, "b": 4.607, "c": 6.292, "beta": 104.27}, "sites": [["Sc", "4i", 0.0933, 0, 0.4681], ["Sc", "4i", 0.16, 0, 0.9784], ["Sc", "4i", 0.2893, 0, 0.6822], ["Sc", "4i", 0.4762, 0, 0.2305], ["Au", "2a", 0, 0, 0], ["Ga", "4i", 0.3161, 0, 0.2613]], "relaxed_in": "r²SCAN", "starting_structure": "a calculated one from the Alexandria database"}, "ground_state": {"method": "r²SCAN", "program": "dft", "energy_above_hull_meV_per_atom": 96, "magnetic_order": "antiferromagnetic"}, "notes_on_the_results": {"notes": ["Its energy isn't settled. Of the 54 atoms over 5.2 Å away, it moves 3 by more than the 0.5 Å that is allowed. The largest such move is Au's 0.72 Å, so the supercell may be too small for it, or the crystal unstable. The crystal itself has a lower form, into which the defect lets it relax. With both atoms back on their own sites, the supercell of 88 atoms relaxes to 3 meV per atom under the crystal, or 0.28 eV in all. There Au has moved furthest, by 0.58 Å, and to within 0.1 Å the space group is P-1. In a metal, so small a gain may come from the sampling of k-points. It changes the moments of atoms over 5.2 Å away by up to 0.4 μB, so the supercell has left the crystal's magnetic state. A pair that lies 2.73 eV above the cheapest fails a check. Of the 51 atoms over 5.3 Å away, it moves 1 by more than the 0.5 Å that is allowed. The largest such move is Au's 0.66 Å, so the supercell may be too small for it, or the crystal unstable. The crystal itself has a lower form, into which the defect lets it relax. With both atoms back on their own sites, the supercell of 88 atoms relaxes to 3 meV per atom under the crystal, or 0.29 eV in all. There Au has moved furthest, by 0.60 Å, and to within 0.1 Å the space group is Cm. In a metal, so small a gain may come from the sampling of k-points. It changes the moments of atoms over 5.3 Å away by up to 0.3 μB, so the supercell has left the crystal's magnetic state. In a supercell of 88 atoms that repeats every 11.2 Å, the calculation gave −0.47 eV for the exchange of Au–Ga (4.54 Å). The swap is set against the supercell relaxed without it, which lies 0.28 eV under the undistorted crystal. The cell's net moment changed by 4.26 μB. A lone swap's energy in this crystal may be very different, so nothing here counts as a value. A learned potential (PET-OMat) gave DFT its first guess.", "The remaining notes are on the crystal's structure and ground state.", "DFT often gives a metal weak moments that the real one lacks, so this one's may not be real."]}, "run_times": {"this_property": ["The learned potential PET-OMat, relaxations of a supercell with an antisite pair, 2 runs (88 atoms): 37 s (1 defect position) and 74 s (10 defect positions) on 16 vCPUs (Intel Xeon).", "r²SCAN relaxation in a fixed cell, 5 runs (88 atoms, 12 k-points, spin-polarised): from 9.0 min (8 steps) to 82 min (9 steps) on 16 vCPUs, summing to 2.6 h.", "r²SCAN single point, 8 runs (spin-polarised): from 32 s (22 atoms, 48 k-points) to 23 min (88 atoms, 96 k-points) on 16 vCPUs, summing to 77 min.", "r²SCAN single point, 2 runs (88 atoms, 96 k-points, spin-polarised): 50 to 51 min each on 32 vCPUs (Intel Xeon).", "Together these used 117 vCPU-hours.", "Its runs, timed or not, include those on the perfect crystal."]}}